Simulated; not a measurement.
{"formula": "CsK2PdO2", "space_group": "Pnnm", "property": "a calculation that gave no result", "of": {"calculation": "magnetocrystalline anisotropy", "settings": {"functional": "r2SCAN", "self-consistent": false}}, "method": {"name": "magnetocrystalline anisotropy, for the crystal as relaxed in r²SCAN+rVV10", "program": "dft"}, "notes": ["The remaining notes are on the crystal's structure and ground state.", "Without a U, the gap in r²SCAN+rVV10 of a compound with moments on an open d shell can be several times too narrow.", "r²SCAN+rVV10 can choose the wrong magnetic order, or give one to a crystal that really has none."], "caution": "The crystal's structure or ground state is in some doubt; see the notes after the results.", "structure": {"cell": {"a": 6.012, "b": 10.282, "c": 4.599}, "sites": [["Cs", "2a", 0, 0, 0], ["K", "4g", 0.4197, 0.2279, 0], ["Pd", "2c", 0, 0.5, 0], ["O", "4g", 0.2267, 0.6343, 0]], "relaxed_in": "r²SCAN+rVV10", "starting_structure": "a calculated one from the Alexandria database"}, "ground_state": {"method": "r²SCAN+rVV10", "program": "dft", "energy_above_hull_meV_per_atom": 60, "magnetic_order": "antiferromagnetic", "kind_of_order_is_decided_in_this_method": false}, "notes_on_the_results": {"notes": ["The anisotropy is not settled, since second variation couldn't be solved, and self-consistent runs alone aren't made for an order of so low a symmetry. The finest k-mesh has 32 points, with a smearing of 0.05 eV.", "The remaining notes are on the crystal's structure and ground state.", "The magnetic order is undecided, since the lowest states are too close to rank with confidence.", "The gap depends on the order: in r²SCAN+rVV10 and on the same k-points, another state, with a net moment of 1.0 μB per formula unit, has a gap that is 0.07 eV narrower."]}, "run_times": {"this_calculation": ["r²SCAN single point with force-theorem magnetic anisotropy, stopped by an error (24 atoms, 32 k-points, spin-polarised): 3.1 min on 16 vCPUs (Intel Xeon).", "r²SCAN single point (24 atoms, 32 k-points, spin-polarised): 32 s on 16 vCPUs (Intel Xeon).", "pymatgen, Ewald sums of magnetic dipoles: 1 s on 4 vCPUs (Intel Xeon).", "Together these used 58 vCPU-minutes."]}}